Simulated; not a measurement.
{"formula": "Rh", "space_group": "Fm-3m", "property": "sound speeds, the Debye temperature, and rough estimates of the thermal conductivity", "method": {"name": "Christoffel's equation for sound, starting from the crystal as relaxed in r²SCAN", "program": "dft", "run_in": "r²SCAN", "by_quantity": ["Debye temperature, longitudinal speed of sound, transverse speed of sound: r²SCAN, from the elastic constants"], "in_general": "The elastic constants, from strained cells in the ground state's own method, give the speeds and the Debye temperature. Cahill's model gives the conductivity of a glass, and Slack's formula a rough one for the crystal, with no scattering calculated and the anharmonicity guessed from Poisson's ratio. In our test on 51 measured crystals, with r²SCAN's elastic constants, Slack's was typically off by a factor of 2.6, either way. The ground state's own program gives the stresses. Our own scripts fit the elastic constants to them, and apply the published formulas."}, "structure": {"cell": {"a": 3.8}, "sites": [["Rh", "4a", 0, 0, 0]], "relaxed_in": "r²SCAN", "starting_structure": "a measured one from the Crystallography Open Database"}, "values": {"longitudinal_sound_speed_of_a_polycrystal_in_km/s": 6.34, "shear_sound_speed_of_a_polycrystal_in_km/s": 3.61, "Debye_mean_of_the_sound_speeds_in_km/s": 4.0, "highest_sound_speed_in_any_direction_in_km/s": 6.62, "lowest_sound_speed_in_any_direction_in_km/s": 3.14, "acoustic_impedance_of_a_polycrystal_in_MRayl": 78.9, "Debye_temperature_from_the_elastic_constants_in_K": 497, "least_lattice_thermal_conductivity_at_300_K_by_Cahill's_model_in_W/(m_K)": 1.11, "lattice_thermal_conductivity_at_300_K_by_Slack's_formula_in_W/(m_K)": null}, "notes_on_the_results": {"notes": ["Sound, from the elastic constants by the DFT code's r²SCAN: in a polycrystal 6.34 km/s lengthwise and 3.61 in shear, from a bulk modulus of 284 GPa, a shear modulus of 162 GPa and a density of 12.46 g/cm³. Its acoustic impedance is 78.9 MRayl.", "The three waves' speeds in km/s are 5.99, 3.97 and 3.97 along a. Over all directions they range from 3.14 to 6.62.", "Debye temperature: 497 K, from a mean speed of 4.00 km/s, which is over the single crystal's directions and weights the slowest waves most.", "Cahill's model gives 1.11 W/(m K) at 300 K for the conductivity that its lattice would have as a glass, which is roughly the least that it could have.", "In r²SCAN it is a metal, whose electrons carry and scatter heat, so Slack's estimate is left out."]}, "run_times": {"this_calculation": ["r²SCAN relaxation in a fixed cell for the elastic constants, 2 runs (1 atom, 30×30×30 k-mesh, 1 step): 8 to 10 s each on 16 vCPUs (Intel Xeon)."]}}